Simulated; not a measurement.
{"formula": "Hg3PF6", "space_group": "P-31m", "property": "optical response and colour of a metal", "method": {"name": "r²SCAN", "program": "dft", "known_error": "In our tests on 21 metals, its reflectance near 633 nm missed the measured one by 4 percentage points in the median, but by 19 to 28 in copper, TiN and AuAl₂, and in an earlier test by 38 in VN."}, "notes": ["The spectrum is that of independent particles, without local fields or spin–orbit coupling. The free electrons' damping isn't calculated, but taken as 0.1 eV. The transitions between bands are smeared by 0.1 eV, and their lifetimes, which would smooth peaks and dips, are left out.", "Local fields would change ε most for light polarised perpendicular to its layers.", "The lowest plasmon is taken as the first energy at which ε₁ rises through zero with an ε₂ under 2, or under 5 if that zero is sharp. The strongest peak of energy loss can lie far higher."], "structure": {"cell": {"a": 5.101, "c": 7.163}, "sites": [["Hg", "1a", 0, 0, 0], ["Hg", "2c", "1/3", "2/3", 0], ["P", "1b", 0, 0, 0.5], ["F", "6k", 0.2589, 0, 0.3691]], "relaxed_in": "r²SCAN", "starting_structure": "a calculated one, made by putting other elements into a structure from the Materials Project or the Crystallography Open Database and relaxing it with the learned potential PET-OMat"}, "values": {"unscreened_plasma_energy_of_free_electrons_eV": 5.82, "least_unscreened_plasma_energy_over_polarisations_eV": 0.08, "polarisation_of_plasmon_and_onset": "across c", "lowest_plasmon_eV": 4.71, "interband_onset_eV": null, "width_of_clear_window_above_plasmon_eV": 3.48, "reflectance_percent": {"450 nm": 63, "550 nm": 65, "633 nm": 66, "650 nm": 66}, "permittivity_at_633_nm": {"ε1": -6.3, "ε2": 0.68}, "interband_ε2": {"0.5 eV": 1.2, "0.75 eV": 0.31, "1 eV": 0.14, "1.25 eV": 0.39, "1.5 eV": 0.45, "2 eV": 0.22, "3 eV": 0.24, "5 eV": 0.34}, "plasmonic_quality_−ε1/ε2_at_633_nm": 9.3, "colour_CIELAB": {"L*": 85, "a*": 0, "b*": 2, "C*": 2}, "sunlight_absorbed_by_an_opaque_piece_percent": 35, "daylight_through_a_10_nm_film_percent": 76, "width_of_hyperbolic_range_eV": 3.69, "absorption_of_a_small_sphere_in_water_um2_per_um3": {"400 to 700 nm": 83, "700 to 1350 nm": 0.63}, "mean_interband_ε2_from_800_to_2500_nm": 0.38}, "ground_state": {"method": "r²SCAN", "program": "dft", "energy_above_hull_meV_per_atom": 15, "magnetic_order": "none"}, "notes_on_the_results": {"notes": ["A reflectance is a flat surface's at normal incidence, and the colour is that of its mirror reflection in daylight. They and ε are means over polarisations. The film is free-standing, and the sunlight is AM1.5G. The sphere is far smaller than the wavelength, and a value for a range is a mean over photon energy.", "The crystal is so anisotropic that the film is calculated from the whole tensor of ε, and not from its mean. The film's value is the daylight that passes through flat grains which are much wider than the wavelength, averaged over all their orientations, for unpolarised light that falls face on. A single crystal 10 nm thick would pass 41 to 86%, depending on its orientation. A film whose grains are far smaller than its thickness would pass 71%, by Bruggeman's effective medium. We haven't tested either model of the grains against a measured film, and grains of a size between them can give a value outside both.", "The free electrons' plasma energy is 5.82 eV (7.1 across c and 0.1 along c). The plasmon is given for light polarised across c, where the crystal conducts best. With the transitions between bands, the lowest plasmon lies at 4.71 eV, where that polarisation's ε₁ rises through zero and ε₂, with the free electrons' part, is 0.56. By axis, the lowest plasmons are: 4.71 eV across c and none under 8 eV along c.", "Up to 8 eV, the mean ε₂ of the transitions between bands has local peaks of 0.50 at 1.4 eV and 0.47 at 4.3 eV. For light polarised across c, the ε₂ of the transitions between bands is already over 1 at 0.3 eV, the lowest energy that is looked at, so no onset is given. But it falls under 1 higher up. Counting only energies below 5 eV, it stays there longest from 0.59 eV, and that stretch ends at 8.18 eV. It stays under 1 from the plasmon up to 8.18 eV, which is a clear window of 3.48 eV.", "At 633 nm, by axis, ε is −11 + 1.0i across c and 3.1 + 0.00i along c. Depending on the polarisation, it reflects 95% across c and 8% along c, a contrast of 87 points.", "Between 0.5 and 5 eV, a small sphere of it in water absorbs with its most prominent peak at 2.91 eV, where its cross-section for each volume is 380 μm² per μm³ and ε is −3.5 + 0.55i for the polarisation that absorbs most. The sphere's plasmon needs ε₁ near −3.5 and a small ε₂.", "From 0.3 eV, the lowest energy that is looked at, to 3.99 eV the crystal is hyperbolic: ε₁ is negative for one polarisation and positive for another, and in both larger in size than ε₂. The loss matters least at 2.00 eV, where ε is −10 + 0.96i across c and 3.1 + 0.00i along c. Its upper end is set by the negative ε₁, and just beyond it ε is −0.64 + 0.65i across c."]}, "run_times": {"this_property": ["r²SCAN single point with independent-particle optics (10 atoms, 384 k-points, 103 bands, k·p interpolation between the k-points): 59 s on 4 vCPUs (Intel Xeon)."]}}